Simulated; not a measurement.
{"formula": "HfZr2TiO", "space_group": "P4/mmm", "property": "Bader charges", "method": {"name": "r²SCAN, with Bader's analysis of the density", "program": "our DFT code", "known_error": "In our tests on over 100 crystals, our DFT code's and VASP's mean charges of an element differed by 0.01 e in the median, and by about 0.3 e at most, in perchlorates, where our DFT code's match a calculation with all the electrons."}, "notes": ["A Bader charge is not an oxidation state: in a salt it's usually smaller, and in an alloy it also counts how the atoms share the space.", "Our own script averages the atoms' charges, and gives any maximum of the density on a bond between two like atoms of a non-metal or metalloid to those atoms.", "Electrons between the atoms, as in an electride, count as an atom's unless the density has a maximum there.", "The values leave out spin–orbit coupling."], "caution": "The crystal's structure or ground state is in some doubt; see the notes after the results.", "values": {"mean_charges_e": {"Hf": -0.38, "Zr": 0.65, "Ti": 0.6, "O": -1.53}, "mean_basin_volumes_Å3": {"Hf": 24.4, "Zr": 18.5, "Ti": 15.2, "O": 10.3}}, "structure": {"cell": {"a": 4.59, "c": 4.121}, "sites": [["Hf", "1a", 0, 0, 0], ["Zr", "2e", 0, 0.5, 0.5], ["Ti", "1c", 0.5, 0.5, 0], ["O", "1d", 0.5, 0.5, 0.5]], "relaxed_in": "r²SCAN", "starting_structure": "a calculated one from the Alexandria database"}, "ground_state": {"method": "r²SCAN", "program": "our DFT code", "energy_above_hull_meV_per_atom": 76, "magnetic_order": "ferromagnetic", "kind_of_order_is_decided_in_this_method": false}, "notes_on_the_results": {"notes": ["The remaining notes are on the crystal's structure and ground state.", "The magnetic order is undecided, since the lowest states are too close to rank with confidence. DFT often gives a metal weak moments that the real one lacks, so this one's may not be real.", "The moments vanish in a run with spin–orbit coupling, so the magnetic order that is given may exist only without it."]}, "run_times": {"this_property": ["Our DFT code, r²SCAN single point with Bader charges (5 atoms, 972 k-points, spin-polarised): 93 s on 4 vCPUs (Intel Xeon)."]}}